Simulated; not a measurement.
{"formula": "EuPtAs", "space_group": "I4_1md", "property": "Bader charges", "method": {"name": "r²SCAN, with Bader's analysis of the density", "program": "our DFT code", "known_error": "In our tests on over 100 crystals, our DFT code's and VASP's mean charges of an element differed by 0.01 e in the median, and by about 0.3 e at most, in perchlorates, where our DFT code's match a calculation with all the electrons."}, "notes": ["A Bader charge is not an oxidation state: in a salt it's usually smaller, and in an alloy it also counts how the atoms share the space.", "Our own script averages the atoms' charges, and gives any maximum of the density on a bond between two like atoms of a non-metal or metalloid to those atoms.", "Electrons between the atoms, as in an electride, count as an atom's unless the density has a maximum there.", "The values leave out spin–orbit coupling.", "The remaining notes are on the crystal's structure and ground state.", "r²SCAN can make the volume of a compound of divalent Eu 5% too small. It also binds trivalent Eu too weakly, by about 0.6 eV for each Eu atom beyond its usual error, in our test against measurement.", "r²SCAN puts europium's filled 4f states too high, which often closes a gap.", "r²SCAN can choose the wrong magnetic order in a metal."], "caution": "The crystal's structure or ground state is in some doubt; see the notes after the results.", "structure": {"cell": {"a": 4.215, "c": 14.988}, "sites": [["Eu", "4a", 0, 0, 0], ["Pt", "4a", 0, 0, 0.4166], ["As", "4a", 0, 0, 0.5817]], "relaxed_in": "r²SCAN", "starting_structure": "a calculated one from the Materials Project"}, "values": {"mean_charges_e": {"Eu": 1.47, "Pt": -0.96, "As": -0.51}, "mean_basin_volumes_Å3": {"Eu": 19.0, "Pt": 25.4, "As": 22.2}}, "ground_state": {"method": "r²SCAN", "program": "our DFT code", "energy_above_hull_meV_per_atom": 0, "magnetic_order": "antiferromagnetic", "kind_of_order_is_decided_in_this_method": false}, "notes_on_the_results": {"notes": ["The remaining notes are on the crystal's structure and ground state.", "The magnetic order is undecided, since the lowest states are too close to rank with confidence.", "Spin–orbit coupling takes the ground state's density of states at the Fermi level from 0.73 to 1.20 per eV per atom. So large a change may come from a sharp peak, and is then unreliable."]}, "run_times": {"this_property": ["Our DFT code, r²SCAN single point with Bader charges (24 atoms, 200 k-points, spin-polarised): 6.2 min on 16 vCPUs (AMD EPYC)."]}}